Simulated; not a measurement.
{"formula": "Ba2BeN2", "space_group": "I4/mmm", "property": "Bader charges", "method": {"name": "r²SCAN, with Bader's analysis of the density", "program": "our DFT code", "known_error": "In our tests on over 100 crystals, our DFT code's and VASP's mean charges of an element differed by 0.01 e in the median, and by about 0.3 e at most, in perchlorates, where our DFT code's match a calculation with all the electrons."}, "notes": ["A Bader charge is not an oxidation state: in a salt it's usually smaller, and in an alloy it also counts how the atoms share the space.", "Our own script averages the atoms' charges, and gives any maximum of the density on a bond between two like atoms of a non-metal or metalloid to those atoms.", "The remaining notes are on the crystal's structure and ground state.", "The gap in r²SCAN is typically 20 to 30% too narrow, by our tests."], "structure": {"cell": {"a": 4.104, "c": 12.141}, "sites": [["Ba", "4e", 0, 0, 0.3495], ["Be", "2a", 0, 0, 0], ["N", "4e", 0, 0, 0.1271]], "relaxed_in": "r²SCAN", "starting_structure": "a calculated one, made by putting other elements into a structure from the Materials Project or the Crystallography Open Database and relaxing it with the learned potential PET-OMat"}, "values": {"mean_charges_e": {"Ba": 1.38, "Be": 1.61, "N": -2.19}, "mean_basin_volumes_Å3": {"Ba": 26.2, "Be": 2.8, "N": 23.5}}, "ground_state": {"method": "r²SCAN", "program": "our DFT code", "energy_above_hull_meV_per_atom": 30, "magnetic_order": "none"}, "run_times": {"this_property": ["Our DFT code, r²SCAN single point with Bader charges (5 atoms, 400 k-points): 7 s on 4 vCPUs (Intel Xeon)."]}}